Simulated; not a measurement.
{"formula": "Na2Sr3ThS6", "space_group": "C2/m", "property": "relaxed structure and formation energy", "method": {"name": "r²SCAN+rVV10", "program": "our DFT code"}, "notes": ["A learned potential took the relaxation's first steps, and DFT finished it. No distortion of lower symmetry was looked for, except any that an order of spins or orbitals brings, so the crystal may be unstable against one.", "The values with spin–orbit coupling rest on a further run, with no atom moved. All the others leave it out. In our tests on ThN and ThTe, the coupling raised the formation energy by 0.01 eV per atom in our DFT code, but by 0.06 and 0.03 in VASP.", "The hull is built from a list of measured and predicted phases of these elements, in the same method. Most of those were relaxed by a learned potential and then loosely by DFT, which in a few left the potential's cell as it was.", "In our tests the cohesive energies of Th to Cm missed by up to 1 eV per atom.", "A label such as Sr1 counts that element's sites, in the structure's order.", "The formation energy is relative to bcc Na, fcc Sr (ferromagnetic in r²SCAN+rVV10, unlike the real metal; the moments lower that metal by about 8 meV per Sr atom), fcc Th and orthorhombic S₈.", "Our list of phases has no other structure of this formula, so none was compared.", "Thorium has no stable isotope, so this crystal is radioactive.", "The gap in r²SCAN+rVV10 is typically 20 to 30% too narrow, by our tests."], "values": {"formation_energy_eV_per_atom": -2.186, "energy_above_hull_meV_per_atom": 14, "cohesive_energy_eV_per_atom": 4.93, "band_gap_eV": 3.01, "gap_is_direct": false, "least_direct_gap_eV": 3.2, "density_g_per_cm3": 3.98, "volume_Å3_per_atom": 25.48, "magnetic_order": "none", "formation_energy_with_spin_orbit_eV_per_atom": -2.186, "band_gap_with_spin_orbit_eV": 2.97, "least_direct_gap_with_spin_orbit_eV": 3.16, "dimensions_of_bonding": 3, "is_polar": false, "nearest_neighbours_Å": {"Th–S": 2.8, "Sr–S": 2.94, "Na–S": 2.95}, "neighbours": {"Na": "6 S (4 at 2.95 and 2 at 2.97 Å) [NaS₆ octahedron, angles 84 to 93°]", "Sr1": "6 S (4 at 2.94 and 2 at 3.08 Å) [SrS₆ octahedron, angles 85 to 95°]", "Sr2": "6 S (2 at 2.94, 2 at 2.98 and 2 at 3.03 Å) [SrS₆ octahedron, angles 84 to 93°]", "Th": "6 S (2 at 2.80 and 4 at 2.82 Å) [ThS₆ octahedron]", "S1": "1 Th at 2.80 Å, 2 Na at 2.95 Å and 3 Sr (2 at 2.98 and 1 at 3.08 Å)", "S2": "1 Th at 2.82 Å, 3 Sr (2 at 2.94 and 1 at 3.03 Å) and 2 Na at 2.95 and 2.97 Å"}, "lowest_mixture_of_other_formulas": [{"formula": "SrS", "space_group": "Fm-3m", "share_of_atoms": 0.5, "formation_energy_eV_per_atom": -2.489, "structure_is_from": "the Materials Project"}, {"formula": "Na2ThS3", "space_group": "C2/m", "share_of_atoms": 0.5, "formation_energy_eV_per_atom": -1.911, "structure_is_by_analogy": true}], "energy_above_that_mixture_meV_per_atom": 14}, "structure": {"cell": {"a": 7.225, "b": 12.5, "c": 7.179, "beta": 109.43}, "sites": [["Na", "4g", 0, 0.1652, 0], ["Sr", "2c", 0, 0, 0.5], ["Sr", "4h", 0, 0.3281, 0.5], ["Th", "2b", 0, 0.5, 0], ["S", "4i", 0.2642, 0, 0.241], ["S", "8j", 0.2392, 0.3409, 0.2399]], "relaxed_in": "r²SCAN+rVV10", "before_relaxation": {"source": "a calculated one from the Alexandria database", "space_group": "C2/m", "cell": {"a": 7.295, "b": 12.622, "c": 7.24, "beta": 109.57}, "sites": [["Na", "4g", 0, 0.1652, 0], ["Sr", "2c", 0, 0, 0.5], ["Sr", "4h", 0, 0.3286, 0.5], ["Th", "2b", 0, 0.5, 0], ["S", "4i", 0.2673, 0, 0.2404], ["S", "8j", 0.238, 0.3423, 0.241]]}}, "notes_on_the_results": {"notes": ["Through its 6 S, Na shares edges with 3 Na, 6 Sr and 3 Th, and corners with 6 Sr. Through its 6 S, each Sr shares edges with 4 Na, 6 Sr and 2 Th, and corners with 4 Na and 2 Th. Through its 6 S, Th shares edges with 6 Na and 6 Sr, and corners with 6 Sr.", "No moments survive from a start with parallel spins.", "The band gap is indirect, from Γ to the zone-boundary point k = (0, 1, 0). The least direct gap lies at the zone-boundary point k = (0, 1, 0). Here k is in the reciprocal axes of the conventional cell."], "on_the_method": {"known_error": "On compounds with a large volume per atom in our tests, it missed measured formation enthalpies by 0.06 eV per atom and volumes by 1.7% on average. Its competing phases and elements may have used any of our builds. Put on one zero, their energies agreed within 0.13 meV per atom in nine of ten, but about one magnetic run in fifty ended in another state."}}, "run_times": {"relaxation_and_ground_state": ["The learned potential PET-MAD, first guess at the structure, which DFT may not use (12 atoms): 12 s on 4 vCPUs (AMD EPYC).", "Our DFT code, r²SCAN+rVV10 single point, 2 runs (12 atoms): 16 s (3×3×3 k-mesh) and 50 s (36 k-points, spin-polarised) on 4 vCPUs (Intel Xeon).", "Our DFT code, r²SCAN+rVV10 single point (12 atoms, 150 k-points): 9 s on 16 vCPUs (Intel Xeon).", "Our DFT code, r²SCAN+rVV10 relaxation (12 atoms, 36 k-points, 5 steps): 9 s on 16 vCPUs (Intel Xeon).", "Our DFT code, r²SCAN+rVV10 single point with band energies (12 atoms, 36 k-points, bands at 84 k-points): 18 s on 16 vCPUs (Intel Xeon).", "Our DFT code, r²SCAN+rVV10 single point with band energies (12 atoms, 36 k-points, bands at 10 k-points): 19 s on 4 vCPUs (Intel Xeon).", "Our DFT code, r²SCAN+rVV10+SOC single point with band energies (12 atoms, 3×3×3 k-mesh, bands at 11 k-points): 16 s on 16 vCPUs (Intel Xeon).", "Together these used 20 vCPU-minutes."]}}